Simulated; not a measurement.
{"formula": "Ba2LaBiO6", "space_group": "P2_1/c", "property": "elastic stiffness", "method": {"name": "r²SCAN, from the stresses under strains of about 1% with the atoms relaxed, at 0 K", "program": "dft", "known_error": "In our tests of r²SCAN on semiconductors and insulators without moments, the bulk modulus was typically 6% from the measured one (167 crystals), and the shear modulus 4%, mostly too high (57)."}, "notes": ["The constants are the independent ones, in Voigt's notation, with x along a and y in the plane of a and b.", "The first three moduli are a polycrystal's, as Hill's means of Reuss's and Voigt's bounds, and they give the sound speeds and the Debye temperature. The hydrostatic bulk modulus is a single crystal's, in the limit of zero pressure. The minimum conductivity is Cahill's estimate of what vibrations alone would carry in the same solid fully disordered, at high temperature, and isn't the crystal's.", "An elastically stable crystal can still have unstable vibrations.", "The values leave out spin–orbit coupling.", "The remaining notes are on the crystal's structure and ground state.", "The gap in r²SCAN is typically 20 to 30% too narrow, by our tests."], "structure": {"cell": {"a": 6.24, "b": 6.22, "c": 10.739, "beta": 125.11}, "sites": [["Ba", "4e", 0.2582, 0.0198, 0.7514], ["La", "2a", 0, 0, 0], ["Bi", "2d", 0.5, 0, 0.5], ["O", "4e", 0.1924, 0.0138, 0.2655], ["O", "4e", 0.2808, 0.7128, 0.039], ["O", "4e", 0.3314, 0.2379, 0.0401]], "relaxed_in": "r²SCAN", "starting_structure": "a calculated one from the Alexandria database"}, "values": {"bulk_modulus_GPa": 115, "shear_modulus_GPa": 48.2, "young_modulus_GPa": 127, "poisson_ratio": 0.32, "elastically_stable": true, "elastic_constants_GPa": {"C11": 182, "C12": 98.3, "C13": 81.9, "C22": 175, "C23": 61.9, "C33": 196, "C44": 41.3, "C55": 42.4, "C66": 59.8, "C15": -4.1, "C25": 5.0, "C35": -1.5, "C46": 3.9}, "density_g_per_cm3": 7.0, "hydrostatic_bulk_modulus_GPa": 115, "bulk_modulus_bounds_GPa": [115, 115], "shear_modulus_bounds_GPa": [47.0, 49.4], "universal_anisotropy_index": 0.27, "bulk_over_shear_modulus": 2.39, "young_moduli_along_x_y_z_GPa": [113, 119, 156], "linear_compressibilities_along_x_y_z_per_TPa": [2.31, 3.32, 3.09], "longitudinal_sound_speed_km_per_s": 5.06, "transverse_sound_speed_km_per_s": 2.62, "mean_sound_speed_km_per_s": 2.94, "debye_temperature_K": 340, "minimum_lattice_thermal_conductivity_W_per_m_K": 0.87}, "ground_state": {"method": "r²SCAN", "program": "dft", "energy_above_hull_meV_per_atom": 0, "magnetic_order": "none"}, "run_times": {"this_property": ["r²SCAN relaxation in a fixed cell for the elastic constants, 9 runs (20 atoms, 60 k-points): from 15 s (1 step) to 62 s (5 steps) on 16 vCPUs (Intel Xeon), summing to 4.8 min."]}}